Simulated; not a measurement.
{"formula": "BaAl2SnS6", "space_group": "C2/c", "property": "phonon spectrum", "method": {"name": "harmonic phonons by finite displacements in r²SCAN+rVV10", "program": "The DFT code for the forces and phonopy 4.13 for the interpolation, with our own scripts for the force constants and sums", "known_error": "In our tests of r²SCAN on insulators without moments, the highest optical frequency at Γ, without any longitudinal shift, was typically 1.3% from the measured one (91 crystals) and the entropy at 298 K 1.2% (62), with nine in ten within about 6 and 4%, but one soft polar mode was 30% too low."}, "notes": ["The force constants are from frozen waves at 6 distinct wavevectors, on a superlattice that is at least 13 Å across.", "The LO–TO splitting is from Born charges and ε∞ found by perturbation theory with r²SCAN.", "The optical frequencies at Γ are without the shift of the longitudinal modes.", "The sums over the modes are given whether or not the crystal survives to each temperature, and leave out anharmonicity and thermal expansion.", "An instability between the calculated wavevectors could be missed, as could a weak one to a uniform strain.", "The Debye temperature is that of a Debye spectrum with the same mean frequency, and can lie far from the usual one, which rests on the sound waves.", "The dispersion's lines are in the reciprocal axes of the conventional cell, and run from Γ up to the wave that doubles the primitive cell. A point with * is interpolated, which is least sure for the lowest branches, and can make a real mode imaginary. At ζ = 0 the longitudinal modes have their shift for that direction.", "Wavevectors q are in the reciprocal axes of the conventional cell.", "The values leave out spin–orbit coupling."], "caution": "The crystal's structure or ground state is in some doubt; see the notes after the results.", "structure": {"cell": {"a": 12.638, "b": 11.273, "c": 6.945, "beta": 107.38}, "sites": [["Ba", "4e", 0, 0.1765, 0.25], ["Al", "8f", 0.2087, 0.0912, 0.7791], ["Sn", "4e", 0, 0.6034, 0.25], ["S", "8f", 0.1034, 0.4162, 0.1323], ["S", "8f", 0.1487, 0.2753, 0.6708], ["S", "8f", 0.1375, 0.0329, 0.0179]], "relaxed_in": "r²SCAN+rVV10", "starting_structure": "a calculated one from the Alexandria database"}, "values": {"has_imaginary_modes": false, "highest_frequency_cm-1": 509, "optical_frequencies_at_gamma_cm-1": [44, 58, 64, 78, 79, 82, 89, 89, 100, 103, 117, 122, 129, 139, 148, 154, 156, 166, 172, 172, 174, 176, 178, 182, 186, 189, 198, 198, 202, 209, 215, 217, 230, 231, 246, 259, 259, 263, 268, 268, 281, 322, 327, 363, 375, 405, 410, 412, 416, 429, 430, 435, 450, 475, 483, 489, 492], "highest_longitudinal_frequency_at_gamma_cm-1": 509, "frequencies_at_zone_boundary_cm-1": {"q = (1/2, 1/2, 0)": [36, 38, 49, 52, 56, 62, 78, 83, 85, 88, 99, 108, 109, 111, 116, 129, 139, 148, 151, 156, 157, 165, 166, 171, 180, 185, 187, 188, 191, 196, 203, 208, 211, 211, 219, 228, 239, 239, 258, 261, 267, 270, 270, 279, 322, 330, 369, 381, 408, 408, 415, 423, 426, 433, 442, 459, 483, 485, 489, 499], "q = (1, 0, 0)": [43, 51, 53, 55, 61, 74, 75, 76, 89, 96, 97, 105, 115, 119, 121, 127, 144, 150, 152, 158, 158, 162, 164, 172, 174, 177, 190, 193, 193, 194, 201, 203, 207, 212, 222, 223, 229, 244, 257, 260, 264, 264, 274, 279, 330, 334, 375, 385, 403, 411, 415, 415, 418, 427, 441, 474, 475, 489, 492, 496], "q = (1/2, 1/2, 1/2)": [46, 55, 57, 62, 62, 69, 71, 75, 80, 93, 103, 114, 114, 119, 125, 130, 141, 145, 156, 160, 165, 166, 169, 175, 181, 184, 188, 191, 192, 196, 197, 200, 211, 215, 225, 228, 244, 249, 254, 257, 263, 265, 273, 277, 332, 334, 341, 346, 408, 411, 419, 424, 427, 429, 448, 450, 486, 488, 497, 500], "q = (0, 0, 1/2)": [47, 47, 53, 53, 69, 69, 72, 72, 90, 90, 104, 104, 121, 121, 126, 126, 145, 145, 152, 152, 169, 169, 173, 173, 177, 177, 188, 188, 198, 198, 200, 200, 210, 210, 228, 228, 247, 247, 255, 255, 265, 265, 278, 278, 334, 334, 339, 339, 416, 416, 419, 419, 429, 429, 442, 442, 492, 492, 497, 497], "q = (1, 0, 1/2)": [52, 52, 58, 58, 65, 65, 73, 73, 85, 85, 112, 112, 115, 115, 138, 138, 143, 143, 158, 158, 166, 166, 171, 171, 181, 181, 184, 184, 192, 192, 198, 198, 217, 217, 227, 227, 249, 249, 255, 255, 263, 263, 271, 271, 330, 330, 348, 348, 410, 410, 420, 420, 432, 432, 448, 448, 486, 486, 498, 498]}, "dispersion_cm-1": {"(ζ, 0, 0)": {"ζ = 0": [0, 0, 0, 44, 59, 64, 78, 79, 83, 89, 89, 100, 103, 118, 122, 129, 139, 148, 156, 166, 171, 172, 173, 174, 176, 180, 182, 186, 189, 198, 198, 202, 212, 215, 217, 231, 231, 246, 259, 259, 263, 268, 274, 281, 323, 327, 363, 375, 405, 412, 416, 429, 429, 435, 450, 458, 483, 486, 489, 492], "ζ = 1/2*": [31, 35, 51, 56, 58, 61, 75, 76, 84, 91, 97, 103, 112, 114, 119, 133, 140, 147, 151, 160, 163, 167, 168, 173, 177, 184, 186, 190, 191, 193, 200, 203, 207, 212, 220, 229, 230, 247, 259, 261, 265, 267, 270, 279, 322, 334, 368, 380, 404, 409, 416, 418, 430, 433, 442, 464, 486, 488, 491, 491], "ζ = 1": [43, 51, 53, 55, 61, 74, 75, 76, 89, 96, 97, 105, 115, 119, 121, 127, 144, 150, 152, 158, 158, 162, 164, 172, 174, 177, 190, 193, 193, 194, 201, 203, 207, 212, 222, 223, 229, 244, 257, 260, 264, 264, 274, 279, 330, 334, 375, 385, 403, 411, 415, 415, 418, 427, 441, 474, 475, 489, 492, 496]}, "(0, ζ, 0)": {"ζ = 0": [0, 0, 0, 44, 58, 64, 78, 79, 82, 89, 91, 100, 103, 117, 127, 129, 139, 148, 154, 157, 166, 172, 172, 174, 176, 178, 182, 186, 189, 198, 202, 209, 215, 217, 229, 230, 231, 246, 259, 259, 268, 268, 273, 281, 322, 327, 367, 375, 408, 410, 412, 416, 430, 435, 450, 451, 475, 489, 492, 502], "ζ = 1/2*": [29, 37, 45, 57, 59, 67, 72, 79, 82, 90, 99, 106, 107, 114, 120, 124, 146, 147, 152, 152, 156, 166, 173, 176, 178, 180, 185, 187, 191, 197, 204, 207, 208, 218, 222, 226, 237, 240, 256, 265, 266, 270, 272, 276, 324, 330, 371, 380, 407, 409, 412, 416, 427, 431, 444, 462, 475, 491, 493, 498], "ζ = 1": [43, 51, 53, 55, 61, 74, 75, 76, 89, 96, 97, 105, 115, 119, 121, 127, 144, 150, 152, 158, 158, 162, 164, 172, 174, 177, 190, 193, 193, 194, 201, 203, 207, 212, 222, 223, 229, 244, 257, 260, 264, 264, 274, 279, 330, 334, 375, 385, 403, 411, 415, 415, 418, 427, 441, 474, 475, 489, 492, 496]}, "(0, 0, ζ)": {"ζ = 0": [0, 0, 0, 44, 58, 64, 78, 79, 83, 89, 89, 100, 103, 119, 122, 129, 139, 148, 155, 159, 166, 172, 173, 174, 176, 179, 182, 189, 192, 198, 198, 202, 214, 215, 217, 231, 246, 256, 259, 259, 263, 268, 269, 281, 324, 327, 363, 375, 405, 412, 414, 416, 429, 435, 440, 450, 483, 489, 492, 502], "ζ = 1/4*": [32, 35, 47, 52, 60, 66, 73, 75, 81, 88, 94, 105, 118, 122, 123, 128, 142, 146, 152, 156, 162, 172, 173, 174, 182, 183, 185, 185, 190, 195, 201, 203, 212, 212, 220, 233, 244, 252, 255, 260, 266, 268, 270, 281, 327, 328, 350, 359, 414, 415, 417, 419, 427, 435, 436, 449, 487, 491, 491, 501], "ζ = 1/2": [47, 47, 53, 53, 69, 69, 72, 72, 90, 90, 104, 104, 121, 121, 126, 126, 145, 145, 152, 152, 169, 169, 173, 173, 177, 177, 188, 188, 198, 198, 200, 200, 210, 210, 228, 228, 247, 247, 255, 255, 265, 265, 278, 278, 334, 334, 339, 339, 416, 416, 419, 419, 429, 429, 442, 442, 492, 492, 497, 497]}}, "density_of_states": {"bin_width_cm-1": 40, "percent_of_modes": [1, 12, 10, 10, 17, 10, 12, 0, 5, 2, 11, 3, 6]}, "mean_frequency_cm-1": 231, "mean_frequency_by_element_cm-1": {"Ba": 94, "Al": 328, "Sn": 120, "S": 240}, "debye_temperature_of_the_mean_frequency_K": 443, "widest_gap_cm-1": 36, "branch_groups": [{"branches": 44, "range_cm-1": [0, 285], "kinetic_energy_percent": {"S": 62, "Ba": 14, "Sn": 13, "Al": 11}}, {"branches": 4, "range_cm-1": [321, 385], "kinetic_energy_percent": {"S": 82, "Al": 15}}, {"branches": 12, "range_cm-1": [402, 509], "kinetic_energy_percent": {"Al": 55, "S": 45}}], "zero_point_energy_meV_per_atom": 42.9, "vibrational_free_energy_meV_per_atom": {"50 K": 42, "100 K": 39, "200 K": 24, "298 K": -1, "600 K": -119, "1000 K": -333}, "vibrational_entropy_J_per_K_mol_atoms": {"50 K": 3.1, "100 K": 9.2, "200 K": 20.4, "298 K": 28.7, "600 K": 44.9, "1000 K": 57.4}, "isochoric_heat_capacity_J_per_K_mol_atoms": {"50 K": 5.6, "100 K": 12.4, "200 K": 19.4, "298 K": 22.0, "600 K": 24.1, "1000 K": 24.6}, "isochoric_specific_heat_at_298_K_J_per_g_K": 0.438, "mean_on_site_force_constant_N_per_m": {"Ba": 92, "Al": 203, "Sn": 143, "S": 133}, "rms_displacement_along_one_axis_at_298_K_Å": {"Ba": 0.11, "Al": 0.098, "Sn": 0.106, "S": 0.105}, "rms_displacement_along_one_axis_at_0_K_Å": {"Ba": 0.041, "Al": 0.052, "Sn": 0.041, "S": 0.054}, "rms_displacement_by_axis_at_298_K_Å": {"Ba": {"a": 0.132, "b": 0.097, "c": 0.101}, "Al": {"a": 0.09, "b": 0.107, "c": 0.096}, "Sn": {"a": 0.119, "b": 0.104, "c": 0.094}, "S": {"a": 0.106, "b": 0.108, "c": 0.102}}}, "ground_state": {"method": "r²SCAN+rVV10", "program": "dft", "energy_above_hull_meV_per_atom": 83, "magnetic_order": "none"}, "notes_on_the_results": {"notes": ["The zone's boundary is listed only where a wave doubles the cell. The softest mode there has 50% of its kinetic energy on Ba, 27% on S and 15% on Sn. Ba moves furthest.", "The remaining notes are on the crystal's structure and ground state.", "The crystal's relaxation moved far from the starting structure.", "At its size, the gap in r²SCAN+rVV10 is typically 20 to 40% too narrow, by our tests, and can be under half the real one."]}, "run_times": {"this_property": ["r²SCAN+rVV10 single point, 142 runs: from 8 s to 52 s (both of those: 20 atoms, 64 k-points) on 16 vCPUs, summing to 66 min.", "r²SCAN DFPT permittivity and Born charges with their ground state (20 atoms, 48 k-points, further k-points of its own for the field's response): 1.7 min on 16 vCPUs (Intel Xeon).", "phonopy, phonon spectrum and thermal properties from given force constants (20 atoms): 11 s on 4 vCPUs (Intel Xeon).", "phonopy, phonon density of states from given force constants (20 atoms): 4 s on 4 vCPUs (Intel Xeon).", "phonopy, phonon dispersion from given force constants (20 atoms): 2 s on 4 vCPUs (Intel Xeon).", "Together these used 18 vCPU-hours."]}}